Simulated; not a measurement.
{"formula": "MgHfCu4", "space_group": "F-43m", "property": "relaxed structure and formation energy", "method": {"name": "r²SCAN", "program": "dft", "known_error": "On alloys and other crystals with few anions or none in our tests, it missed measured formation enthalpies by 0.05 eV per atom and volumes by 1.5% on average. Its competing phases and elements may have used any of our builds. Put on one zero, their energies agreed within 0.13 meV per atom in nine of ten, but about one magnetic run in fifty ended in another state."}, "notes": ["A learned potential took the relaxation's first steps, and DFT finished it. No distortion of lower symmetry was looked for, except any that an order of spins or orbitals brings, so the crystal may be unstable against one.", "The values with spin–orbit coupling rest on a further run, with no atom moved. All the others leave it out.", "The hull is built from a list of measured and predicted phases of these elements, in the same method. Most of those were relaxed by a learned potential and then loosely by DFT, which in a few left the potential's cell as it was.", "In our tests the cohesive energies of 22 transition metals missed by 0.4 eV per atom on average, and a compound carries its elements' errors in proportion.", "The states at the Fermi level are averaged over about 0.1 eV.", "The formation energy is relative to hcp Mg, hcp Hf and fcc Cu.", "Our list of phases has no other structure of this formula, so none was compared."], "values": {"formation_energy_eV_per_atom": -0.146, "energy_above_hull_meV_per_atom": 8, "cohesive_energy_eV_per_atom": 4.09, "band_gap_eV": 0.0, "states_at_fermi_level_per_eV_per_atom": 0.28, "unenhanced_sommerfeld_coefficient_mJ_per_K2_per_mol_of_atoms": 0.67, "density_g_per_cm3": 8.96, "volume_Å3_per_atom": 14.12, "magnetic_order": "none", "formation_energy_with_spin_orbit_eV_per_atom": -0.146, "band_gap_with_spin_orbit_eV": 0.0, "states_at_fermi_level_with_spin_orbit_per_eV_per_atom": 0.28, "dimensions_of_bonding": 3, "is_polar": false, "nearest_neighbours_Å": {"Cu–Cu": 2.46, "Hf–Cu": 2.89, "Mg–Cu": 2.89}, "neighbours": {"Mg": "12 Cu at 2.89 Å and 4 Hf at 3.02 Å", "Hf": "12 Cu at 2.89 Å and 4 Mg at 3.02 Å", "Cu": "6 Cu (3 at 2.46 and 3 at 2.47 Å), 3 Mg at 2.89 Å and 3 Hf at 2.89 Å [icosahedron]"}, "lowest_mixture_of_other_formulas": [{"formula": "MgCu2", "space_group": "Fd-3m", "share_of_atoms": 0.5, "formation_energy_eV_per_atom": -0.126, "structure_is_from": "the Materials Project"}, {"formula": "Hf7Cu10", "space_group": "Cmce", "share_of_atoms": 0.293, "formation_energy_eV_per_atom": -0.19, "structure_is_from": "the Materials Project"}, {"formula": "Hf2Cu7", "space_group": "C2/m", "share_of_atoms": 0.207, "formation_energy_eV_per_atom": -0.168, "structure_is_by_analogy": true}], "energy_above_that_mixture_meV_per_atom": 8}, "structure": {"cell": {"a": 6.971}, "sites": [["Mg", "4a", 0, 0, 0], ["Hf", "4c", 0.25, 0.25, 0.25], ["Cu", "16e", 0.6253, 0.6253, 0.6253]], "relaxed_in": "r²SCAN", "before_relaxation": {"source": "a calculated one, made by putting other elements into a structure from the Materials Project or the Crystallography Open Database and relaxing it with the learned potential PET-OMat", "space_group": "F-43m", "cell": {"a": 7.019}, "sites": [["Mg", "4a", 0, 0, 0], ["Hf", "4c", 0.25, 0.25, 0.25], ["Cu", "16e", 0.6253, 0.6253, 0.6253]]}}, "notes_on_the_results": {"notes": ["The relaxed crystal is itself among the listed phases, one from Alexandria.", "No lower state came from starting with parallel or opposed spins.", "Its electrons could fill whole bands, but these overlap the next by at least 0.88 eV."]}, "run_times": {"relaxation_and_ground_state": ["The learned potential PET-MAD, first guess at the structure, which DFT may not use (6 atoms): 11 s on 4 vCPUs (Intel Xeon).", "r²SCAN single point, 10 runs: from 4 s (6 atoms, 432 k-points, light settings) to 30 s (12 atoms, 216 k-points, spin-polarised, light settings) on 4 vCPUs (AMD EPYC), summing to 1.8 min.", "r²SCAN relaxation (6 atoms, 432 k-points, 5 steps): 10 s on 4 vCPUs (AMD EPYC).", "r²SCAN single point with band energies (6 atoms, 8×8×8 k-mesh, bands at 96 k-points): 12 s on 4 vCPUs (AMD EPYC).", "r²SCAN single point with density of states (6 atoms, 6×6×6 k-mesh, 12×12×12 k-mesh for the density of states): 9 s on 4 vCPUs (AMD EPYC).", "r²SCAN+SOC single point with density of states (6 atoms, 6×6×6 k-mesh, 12×12×12 k-mesh for the density of states): 11 s on 16 vCPUs (AMD EPYC).", "Together these used 13 vCPU-minutes."]}}